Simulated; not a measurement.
{"guest": "O", "face": "tetragonal MoSi₂(112)", "about": "O in place of Si, from the face inwards. That bears on whether it gathers at the face of a growing film of MoSi2, or is buried in it. The face was cut from the crystal with a = 3.22, c = 7.87 Å, with Si outermost. Its outer atoms shift off their symmetric places, in patterns that lie within 0.02 eV a cell of one another.", "method": "Plane-wave PAW DFT in VASP 6.6.1, with its usual datasets at 450 eV. rev-vdW-DF2 made the structures, from the proposals of the learned potential PET-MAD. RPBE, BEEF-vdW and r²SCAN+rVV10 are single points on those, with all lengths scaled to each one's own lattice. The face is an ideal one, in a small cell with no other defect, and energies are electronic unless they say otherwise. The slab is Mo20Si48, 10.3 Å thick with its lowest 20 atoms held, in a cell of 0.83 nm² by 24 Å. Its k-mesh is 3×2 shifted for structures and 4×4 shifted for energies, which are extrapolated from a Gaussian smearing of 0.2 eV, and have a dipole correction. The slab's runs have no spin, and each state was tested for a magnet from one start in rev-vdW-DF2. As the clean slab relaxed, an atom moved by 0.34 Å from the ideal cut. Against rev-vdW-DF2's, lengths are +0.5% in RPBE, +0.0% in BEEF-vdW, -0.5% in r²SCAN+rVV10. The guest is counted from H2O less H2, in the gas, and the atom that it replaces from solid Si, which needn't be in equilibrium with this compound.", "search": "One Si atom was replaced in each of 4 of its planes. At each site, PET-MAD relaxed 32 starts up to 1.5 Å off the site, and DFT the lowest one or two that stayed within 2.4 Å of it and left the other atoms on theirs. Any structure in which whole planes of the film had slid was set aside, even if lower, since these values are for the unfaulted film. The guest may be lower between the atoms, on top of the face, or where a neighbour has filled the site, none of which is sought here, and nor is any barrier.", "known_errors": ["Our check against measurements, mostly quoted ones, had only lone atoms in pure metals, with no halogen and only two on a lattice site. It added the interstitials' zero-point energies. For the deepest H's energy against the enthalpy of solution in the bulk, in 14 cases (H), rev-vdW-DF2 was off by a mean 0.11 eV (24% of their mean size), and by 21% in the changes between them, which met our mark. The first figure is 42% in RPBE, 52% in BEEF-vdW and 23% in r²SCAN+rVV10. For the face's state against the deepest, beside the enthalpy of segregation, in 15 cases (C, S, Si and H), rev-vdW-DF2 was off by a mean 0.29 eV (23% of their mean size), and by 56% in the changes between them, which missed our mark. The first figure is 25% in RPBE, 25% in BEEF-vdW and 30% in r²SCAN+rVV10. Those on a lattice site were off by 0.70 eV (50%) and 0.75 eV (79%), against measurements that we had marked beforehand as weak.", "In random samples, the differences between a case's states and tops moved by a mean 0.01 eV (1% of their mean size) and at most 0.10 eV, in 174 cases, with two more k-points each way in rev-vdW-DF2. Lone atoms' formation energies then moved by a mean 0.01 eV (1% of their mean size) and at most 0.14 eV, in 171 cases. The Bader charges' grid wasn't tested.", "Our DFT code, a second code with its own datasets, differed on the energies between states and tops by a mean 0.02 eV (1% of their mean size) and at most 0.14 eV, in 122 cases, and in r²SCAN+rVV10 by a mean 0.02 eV (1% of their mean size) and at most 0.15 eV, in 122 cases. It didn't repeat the formation energies.", "On lattice sites, a larger slab moved those differences in rev-vdW-DF2 by a mean 0.11 eV (13% of their mean size) and at most 0.53 eV, in 18 cases, and the formation energies by a mean 0.09 eV (5% of their mean size) and at most 0.59 eV, in 20 cases.", "Between the atoms, a larger slab moved those differences in rev-vdW-DF2 by a mean 0.08 eV (4% of their mean size) and at most 0.37 eV, in 9 cases, and the formation energies by a mean 0.05 eV (4% of their mean size) and at most 0.20 eV, in 9 cases.", "With three times the starts, on the same potential, 1 of 119 states and 1 of 15 tops were new or over 0.05 eV lower."], "sites": [{"site_under_the_outermost_atoms_Å": 0.0, "the_guest_lies": "beside or over the vacancy, rather than in it", "formation_energy_eV": {"rev-vdW-DF2": 0.08, "RPBE": 0.32, "BEEF-vdW": 0.09, "r²SCAN+rVV10": 0.1, "range": "0.24 eV, 163% of their mean size", "signs": "agree"}, "energy_over_that_at_4.4_Å_eV": {"rev-vdW-DF2": -3.32, "RPBE": -3.55, "BEEF-vdW": -3.57, "r²SCAN+rVV10": -3.51, "range": "0.25 eV, 7% of their mean size", "signs": "agree"}, "in_rev-vdW-DF2": {"move_off_the_site_Å": 2.04, "height_over_the_clean_face's_outermost_atoms_Å": 0.39, "nearest_neighbours_Å": {"Si": [1.63], "Mo": [2.07]}, "bader_charge_e": -1.32, "largest_move_of_a_film_atom_Å": 0.57, "it_and_its_neighbours_Å": "O 0.00 0.00 0.39; Si 1.35 -0.36 -0.46; Mo -1.13 0.86 -1.11"}}, {"site_under_the_outermost_atoms_Å": 0.5, "the_guest_lies": "beside or over the vacancy, rather than in it", "formation_energy_eV": {"rev-vdW-DF2": 0.31, "RPBE": 0.63, "BEEF-vdW": 0.37, "r²SCAN+rVV10": 0.4, "range": "0.32 eV, 75% of their mean size", "signs": "agree"}, "energy_over_that_at_4.4_Å_eV": {"rev-vdW-DF2": -3.1, "RPBE": -3.24, "BEEF-vdW": -3.29, "r²SCAN+rVV10": -3.21, "range": "0.19 eV, 6% of their mean size", "signs": "agree"}, "in_rev-vdW-DF2": {"move_off_the_site_Å": 1.55, "height_over_the_clean_face's_outermost_atoms_Å": 0.73, "nearest_neighbours_Å": {"Si": [1.7, 1.7]}, "bader_charge_e": -1.57, "largest_move_of_a_film_atom_Å": 1.03, "it_and_its_neighbours_Å": "O 0.00 0.00 0.73; Si 1.48 -0.13 -0.10; Si -1.48 -0.12 -0.11"}}, {"site_under_the_outermost_atoms_Å": 2.5, "the_guest_lies": "in the site", "formation_energy_eV": {"rev-vdW-DF2": 2.94, "RPBE": 3.53, "BEEF-vdW": 3.26, "r²SCAN+rVV10": 3.3, "range": "0.59 eV, 18% of their mean size", "signs": "agree"}, "energy_over_that_at_4.4_Å_eV": {"rev-vdW-DF2": -0.46, "RPBE": -0.34, "BEEF-vdW": -0.4, "r²SCAN+rVV10": -0.31, "range": "0.15 eV, 40% of their mean size", "signs": "agree"}, "in_rev-vdW-DF2": {"move_off_the_site_Å": 0.46, "height_over_the_clean_face's_outermost_atoms_Å": -2.83, "nearest_neighbours_Å": {"Mo": [2.15, 2.32, 2.36, 2.56], "Si": [2.25, 2.55]}, "bader_charge_e": -1.05, "largest_move_of_a_film_atom_Å": 0.34, "it_and_its_neighbours_Å": "O 0.00 0.00 -2.83; Mo -0.01 -0.28 -4.96; Si -0.02 2.06 -3.74; Mo 2.17 0.80 -3.07; Mo -2.21 0.81 -3.07; Si -0.18 -0.44 -0.33; Mo -0.01 1.96 -1.18"}}, {"site_under_the_outermost_atoms_Å": 4.4, "the_guest_lies": "beside or over the vacancy, rather than in it", "formation_energy_eV": {"rev-vdW-DF2": 3.4, "RPBE": 3.87, "BEEF-vdW": 3.66, "r²SCAN+rVV10": 3.61, "range": "0.47 eV, 13% of their mean size", "signs": "agree"}, "in_rev-vdW-DF2": {"move_off_the_site_Å": 1.67, "height_over_the_clean_face's_outermost_atoms_Å": -2.68, "nearest_neighbours_Å": {"Si": [1.7]}, "bader_charge_e": -1.39, "largest_move_of_a_film_atom_Å": 0.59, "it_and_its_neighbours_Å": "O 0.00 0.00 -2.68; Si 0.00 -0.12 -0.99"}}], "doubts": ["Some of these results are doubtful; see the notes after them."], "notes_on_the_results": {"doubts": ["The state at 2.5 Å isn't the lowest that was found. A structure with one of the film's atoms moved by over 1.5 Å lies 2.54 eV lower, in rev-vdW-DF2 on the structures' mesh, and such structures weren't sought for themselves."]}, "run_times": ["rev-vdW-DF2 single points on a crystal at several volumes in VASP, 2 runs (2 to 3 atoms): 395 to 444 s each on 16 vCPUs (AMD EPYC).", "RPBE single points on a crystal at several volumes in VASP, 2 runs (2 to 3 atoms): 23 to 72 s each on 16 vCPUs (AMD EPYC).", "BEEF-vdW single points on a crystal at several volumes in VASP, 2 runs (2 to 3 atoms): 395 to 454 s each on 16 vCPUs (AMD EPYC).", "r²SCAN+rVV10 single points on a crystal at several volumes in VASP, 2 runs (2 to 3 atoms): 367 to 568 s each on 16 vCPUs (AMD EPYC).", "a search with the learned potential PET-MAD, 5 runs (68 atoms): 81 to 272 s each on 16 vCPUs (AMD EPYC).", "rev-vdW-DF2 relaxation of a slab in VASP, with the learned potential PET-MAD choosing the steps, 10 runs (68 atoms): 604 to 4,589 s each on 16 vCPUs (AMD EPYC, Intel Xeon).", "rev-vdW-DF2 single point on a slab in VASP, with Bader's charges by critic2, 5 runs (68 atoms): 613 to 803 s each on 16 vCPUs (AMD EPYC).", "RPBE, BEEF-vdW and r²SCAN+rVV10 single points on a slab in VASP, 5 runs (68 atoms): 1,933 to 3,219 s each on 16 vCPUs (AMD EPYC, Intel Xeon).", "rev-vdW-DF2 test for spin in VASP, 5 runs (68 atoms): 1,069 to 1,494 s each on 16 vCPUs (AMD EPYC).", "rev-vdW-DF2 relaxation of a molecule, and its single points in four functionals, in VASP, 2 runs (2 to 3 atoms): 132 to 209 s each on 16 vCPUs (AMD EPYC)."]}